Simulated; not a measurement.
{"formula": "Sr3Hf2O7", "space_group": "Ccce", "property": "infrared spectrum", "method": {"name": "r²SCAN, from the harmonic vibrations at Γ and the Born charges", "program": "dft", "known_error": "In our tests of r²SCAN on 200 measured infrared and Raman lines of 41 crystals, half of the frequencies were within 1.6% and nine in ten within 7%, soft ones worst, but no intensity was compared with a measurement."}, "notes": ["By symmetry, the optical modes are 6Ag + 11B1g + 8B2g + 11B3g, seen in Raman spectra alone; 10B1u + 7B2u + 10B3u, seen in infrared spectra alone; and 6Au, seen in neither.", "Only a few kinds of bond are examined in naming a mode's motion, so it may also stretch others.", "The lines are at their harmonic, transverse frequencies, and a negative one is imaginary. Stability away from Γ wasn't calculated. Intensities are areas, averaged over directions and for a mole of the formula as it's written. A relative one has the largest as 100, and is null where symmetry forbids the line. Brackets give the direction of the field that is absorbed. Only the main shares of the kinetic energy are given.", "The values leave out spin–orbit coupling.", "The remaining notes are on the crystal's structure and ground state.", "The gap in r²SCAN is typically 20 to 30% too narrow, by our tests."], "caution": "Some of these results are doubtful; see the notes after them.", "values": {"infrared_active_lines": 27, "strongest_line_cm-1": null, "as_calculated_for_the_unstable_structure": {"strongest_line_cm-1": 285, "its_intensity_km_per_mol": 2672, "total_intensity_km_per_mol": 11837, "highest_polar_longitudinal_frequency_cm-1": 734, "lines": [{"frequency_cm-1": -77, "symmetry": "B3g", "relative_intensity": null, "raman_active": true, "kinetic_energy": "O 74%, Sr 26%"}, {"frequency_cm-1": -38, "symmetry": "B1g", "relative_intensity": null, "raman_active": true, "kinetic_energy": "O 58%, Sr 41%"}, {"frequency_cm-1": 6, "symmetry": "B3u (∥ a)", "relative_intensity": 1, "raman_active": false, "kinetic_energy": "Sr 58%, O 42%"}, {"frequency_cm-1": 52, "symmetry": "B3g", "relative_intensity": null, "raman_active": true, "kinetic_energy": "Sr 85%"}, {"frequency_cm-1": 59, "symmetry": "B3u (∥ a)", "relative_intensity": 8, "raman_active": false, "kinetic_energy": "Sr 77%, O 17%"}, {"frequency_cm-1": 62, "symmetry": "B1u (∥ c)", "relative_intensity": 2, "raman_active": false, "kinetic_energy": "Sr 74%, O 25%"}, {"frequency_cm-1": 66, "symmetry": "B3g", "relative_intensity": null, "raman_active": true, "kinetic_energy": "Sr 49%, Hf 40%"}, {"frequency_cm-1": 66, "symmetry": "B1g", "relative_intensity": null, "raman_active": true, "kinetic_energy": "Sr 75%, Hf 20%"}, {"frequency_cm-1": 67, "symmetry": "B1u (∥ c)", "relative_intensity": 7, "raman_active": false, "kinetic_energy": "Sr 81%, O 15%"}, {"frequency_cm-1": 68, "symmetry": "B1g", "relative_intensity": null, "raman_active": true, "kinetic_energy": "Sr 58%, Hf 25%, O 17%"}, {"frequency_cm-1": 99, "symmetry": "B1u (∥ c)", "relative_intensity": 21, "raman_active": false, "kinetic_energy": "Sr 65%, O 28%"}, {"frequency_cm-1": 99, "symmetry": "B3u (∥ a)", "relative_intensity": 22, "raman_active": false, "kinetic_energy": "Sr 65%, O 28%"}, {"frequency_cm-1": 106, "symmetry": "B3g", "relative_intensity": null, "raman_active": true, "kinetic_energy": "Sr 45%, Hf 41%"}, {"frequency_cm-1": 106, "symmetry": "B1g", "relative_intensity": null, "raman_active": true, "kinetic_energy": "Hf 43%, Sr 42%"}, {"frequency_cm-1": 114, "symmetry": "B2g", "relative_intensity": null, "raman_active": true, "kinetic_energy": "Sr 72%, Hf 22%"}, {"frequency_cm-1": 126, "symmetry": "B3u (∥ a)", "relative_intensity": 0, "raman_active": false, "kinetic_energy": "O 44%, Sr 33%, Hf 23%"}, {"frequency_cm-1": 132, "symmetry": "B2g", "relative_intensity": null, "raman_active": true, "kinetic_energy": "Hf 56%, Sr 42%"}, {"frequency_cm-1": 143, "symmetry": "B3g", "relative_intensity": null, "raman_active": true, "kinetic_energy": "Sr 51%, O 34%, Hf 15%"}, {"frequency_cm-1": 147, "symmetry": "Au", "relative_intensity": null, "raman_active": false, "kinetic_energy": "Sr 83%"}, {"frequency_cm-1": 154, "symmetry": "Ag", "relative_intensity": null, "raman_active": true, "kinetic_energy": "Hf 81%"}, {"frequency_cm-1": 154, "symmetry": "B3g", "relative_intensity": null, "raman_active": true, "kinetic_energy": "O 52%, Hf 30%, Sr 18%"}, {"frequency_cm-1": 155, "symmetry": "B1g", "relative_intensity": null, "raman_active": true, "kinetic_energy": "O 50%, Sr 25%, Hf 25%"}, {"frequency_cm-1": 163, "symmetry": "B2u (∥ b)", "relative_intensity": 2, "raman_active": false, "kinetic_energy": "Sr 78%, Hf 17%"}, {"frequency_cm-1": 165, "symmetry": "B1u (∥ c)", "relative_intensity": 3, "raman_active": false, "kinetic_energy": "O 50%, Hf 42%"}, {"frequency_cm-1": 167, "symmetry": "B2u (∥ b)", "relative_intensity": 3, "raman_active": false, "kinetic_energy": "Sr 63%, O 23%"}, {"frequency_cm-1": 168, "symmetry": "B2g", "relative_intensity": null, "raman_active": true, "kinetic_energy": "Sr 78%, Hf 19%"}, {"frequency_cm-1": 175, "symmetry": "B3u (∥ a)", "relative_intensity": 22, "raman_active": false, "kinetic_energy": "O 56%, Hf 33%"}, {"frequency_cm-1": 175, "symmetry": "B1u (∥ c)", "relative_intensity": 21, "raman_active": false, "kinetic_energy": "O 58%, Hf 31%"}, {"frequency_cm-1": 179, "symmetry": "B1g", "relative_intensity": null, "raman_active": true, "kinetic_energy": "O 43%, Sr 31%, Hf 26%"}, {"frequency_cm-1": 185, "symmetry": "Ag", "relative_intensity": null, "raman_active": true, "kinetic_energy": "Sr 83%"}, {"frequency_cm-1": 196, "symmetry": "Au", "relative_intensity": null, "raman_active": false, "kinetic_energy": "Hf 88%"}, {"frequency_cm-1": 215, "symmetry": "B3g", "relative_intensity": null, "raman_active": true, "kinetic_energy": "O 81%"}, {"frequency_cm-1": 216, "symmetry": "B1g", "relative_intensity": null, "raman_active": true, "kinetic_energy": "O 84%"}, {"frequency_cm-1": 233, "symmetry": "B3u (∥ a)", "relative_intensity": 12, "raman_active": false, "kinetic_energy": "O 67%, Hf 22%"}, {"frequency_cm-1": 234, "symmetry": "B2u (∥ b)", "relative_intensity": 0, "raman_active": false, "kinetic_energy": "O 79%, Sr 19%"}, {"frequency_cm-1": 237, "symmetry": "Ag", "relative_intensity": null, "raman_active": true, "kinetic_energy": "O 86%"}, {"frequency_cm-1": 238, "symmetry": "B1u (∥ c)", "relative_intensity": 8, "raman_active": false, "kinetic_energy": "O 84%"}, {"frequency_cm-1": 256, "symmetry": "B3u (∥ a)", "relative_intensity": 3, "raman_active": false, "kinetic_energy": "O 85%"}, {"frequency_cm-1": 263, "symmetry": "B3g", "relative_intensity": null, "raman_active": true, "kinetic_energy": "O 85%"}, {"frequency_cm-1": 266, "symmetry": "B1u (∥ c)", "relative_intensity": 31, "raman_active": false, "kinetic_energy": "O 60%, Hf 40%"}, {"frequency_cm-1": 267, "symmetry": "B3u (∥ a)", "relative_intensity": 27, "raman_active": false, "kinetic_energy": "Hf 50%, O 50%"}, {"frequency_cm-1": 267, "symmetry": "B1g", "relative_intensity": null, "raman_active": true, "kinetic_energy": "O 73%, Hf 26%"}, {"frequency_cm-1": 274, "symmetry": "B1u (∥ c)", "relative_intensity": 1, "raman_active": false, "kinetic_energy": "O 69%, Hf 16%, Sr 15%"}, {"frequency_cm-1": 276, "symmetry": "B2g", "relative_intensity": null, "raman_active": true, "kinetic_energy": "O 92%"}, {"frequency_cm-1": 278, "symmetry": "Au", "relative_intensity": null, "raman_active": false, "kinetic_energy": "O 93%"}, {"frequency_cm-1": 285, "symmetry": "B2u (∥ b)", "relative_intensity": 100, "raman_active": false, "kinetic_energy": "O 82%, Hf 18%"}, {"frequency_cm-1": 293, "symmetry": "B3g", "relative_intensity": null, "raman_active": true, "kinetic_energy": "O 45%, Hf 44%"}, {"frequency_cm-1": 313, "symmetry": "B1g", "relative_intensity": null, "raman_active": true, "kinetic_energy": "O 60%, Hf 25%, Sr 15%"}, {"frequency_cm-1": 349, "symmetry": "B3u (∥ a)", "relative_intensity": 0, "raman_active": false, "kinetic_energy": "O 98%"}, {"frequency_cm-1": 357, "symmetry": "B1u (∥ c)", "relative_intensity": 0, "raman_active": false, "kinetic_energy": "O 96%"}, {"frequency_cm-1": 391, "symmetry": "B3g", "relative_intensity": null, "raman_active": true, "kinetic_energy": "O 98%"}, {"frequency_cm-1": 393, "symmetry": "B1g", "relative_intensity": null, "raman_active": true, "kinetic_energy": "O 98%"}, {"frequency_cm-1": 427, "symmetry": "B2g", "relative_intensity": null, "raman_active": true, "kinetic_energy": "O 100%"}, {"frequency_cm-1": 430, "symmetry": "Ag", "relative_intensity": null, "raman_active": true, "kinetic_energy": "O 90%"}, {"frequency_cm-1": 441, "symmetry": "Au", "relative_intensity": null, "raman_active": false, "kinetic_energy": "O 100%"}, {"frequency_cm-1": 483, "symmetry": "B2g", "relative_intensity": null, "raman_active": true, "kinetic_energy": "O 98%", "motion": "stretches Hf–O"}, {"frequency_cm-1": 503, "symmetry": "B2u (∥ b)", "relative_intensity": 40, "raman_active": false, "kinetic_energy": "O 99%", "motion": "stretches Hf–O"}, {"frequency_cm-1": 505, "symmetry": "Au", "relative_intensity": null, "raman_active": false, "kinetic_energy": "O 98%", "motion": "stretches Hf–O"}, {"frequency_cm-1": 553, "symmetry": "B3g", "relative_intensity": null, "raman_active": true, "kinetic_energy": "O 98%", "motion": "stretches Hf–O"}, {"frequency_cm-1": 553, "symmetry": "B1g", "relative_intensity": null, "raman_active": true, "kinetic_energy": "O 98%", "motion": "stretches Hf–O"}, {"frequency_cm-1": 557, "symmetry": "B3u (∥ a)", "relative_intensity": 52, "raman_active": false, "kinetic_energy": "O 99%", "motion": "stretches Hf–O"}, {"frequency_cm-1": 557, "symmetry": "B1u (∥ c)", "relative_intensity": 52, "raman_active": false, "kinetic_energy": "O 99%", "motion": "stretches Hf–O"}, {"frequency_cm-1": 573, "symmetry": "B2g", "relative_intensity": null, "raman_active": true, "kinetic_energy": "O 100%", "motion": "stretches Hf–O"}, {"frequency_cm-1": 592, "symmetry": "Ag", "relative_intensity": null, "raman_active": true, "kinetic_energy": "O 95%", "motion": "stretches Hf–O"}, {"frequency_cm-1": 623, "symmetry": "Ag", "relative_intensity": null, "raman_active": true, "kinetic_energy": "O 100%", "motion": "stretches Hf–O"}, {"frequency_cm-1": 625, "symmetry": "B2u (∥ b)", "relative_intensity": 0, "raman_active": false, "kinetic_energy": "O 100%", "motion": "stretches Hf–O"}, {"frequency_cm-1": 718, "symmetry": "B2u (∥ b)", "relative_intensity": 3, "raman_active": false, "kinetic_energy": "O 98%", "motion": "stretches Hf–O"}, {"frequency_cm-1": 811, "symmetry": "Au", "relative_intensity": null, "raman_active": false, "kinetic_energy": "O 100%", "motion": "stretches Hf–O"}, {"frequency_cm-1": 822, "symmetry": "B2g", "relative_intensity": null, "raman_active": true, "kinetic_energy": "O 100%", "motion": "stretches Hf–O"}]}}, "structure": {"origin_choice": 2, "cell": {"a": 5.729, "b": 21.286, "c": 5.728}, "sites": [["Sr", "4a", 0, 0.25, 0.25], ["Sr", "8f", 0, 0.0615, 0.25], ["Hf", "8f", 0, 0.6516, 0.25], ["O", "4b", 0, 0.25, 0.75], ["O", "8f", 0, 0.5537, 0.25], ["O", "16i", 0.1992, 0.1532, 0.0507]], "relaxed_in": "r²SCAN", "starting_structure": "a calculated one from the Materials Project"}, "ground_state": {"method": "r²SCAN", "program": "dft", "energy_above_hull_meV_per_atom": 11, "magnetic_order": "none"}, "notes_on_the_results": {"notes": ["No line or strength counts as a value, since the structure is unstable.", "The Born charges, as means over directions and each element's atoms, are 2.48 for Sr, 5.43 for Hf and −2.61 for O. A line's dipole needn't follow from the mean Born charges, since their principal values run from −4.37 to −1.79 for O.", "An imaginary frequency means that in r²SCAN the crystal would distort along that vibration. Moving the atoms along the vibration at 77i cm⁻¹ would lower the space group to C2/c.", "The polar mode at 6 cm⁻¹ is so soft that a small error in the forces would move it far."]}, "run_times": {"this_property": ["r²SCAN DFPT Γ-point phonons, permittivity and Born charges with their ground state (24 atoms, 32 k-points, further k-points of its own for the field's response): 86 s on 16 vCPUs (AMD EPYC)."]}}